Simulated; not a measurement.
{"formula": "MoN", "space_group": "P6_3mc", "property": "relaxed structure and ground state", "method": {"name": "BLYP", "program": "dft", "in_general": "The crystal is relaxed with density functional theory in a plane-wave PAW code, using BLYP, a GGA functional, with spin. DFT starts from a learned potential's guess (PET-MAD or PET-OMat) where that lies near the starting structure, and from the starting structure too where the guess goes far. A few collinear magnetic orders are tried wherever a moment survives, and the relaxation keeps the starting symmetry unless such an order lowers it. All this is at 0 K, for perfectly ordered crystals, without zero-point energy, spin–orbit coupling, a Hubbard U or long-range dispersion forces."}, "structure": {"cell": {"a": 5.848, "c": 5.71}, "sites": [["Mo", "2a", 0, 0, 0], ["Mo", "6c", 0.486, 0.514, 0.0102], ["N", "2b", "1/3", "2/3", 0.7351], ["N", "6c", 0.1663, 0.8337, 0.2655]], "relaxed_in": "BLYP", "starting_structure": "a measured one from the Crystallography Open Database", "before_relaxation": {"space_group": "P6_3mc", "cell": {"a": 5.737, "c": 5.619}, "sites": [["Mo", "2a", 0, 0, 0], ["Mo", "6c", 0.4885, 0.5115, 0], ["N", "2b", "1/3", "2/3", 0.73], ["N", "6c", 0.1676, 0.8324, 0.2575]]}}, "values": {"volume_Å3_per_atom": 10.57, "density_g_per_cm3": 8.64, "formation_energy_eV_per_atom": -0.295, "band_gap_eV": 0.0, "magnetic_order": "none"}, "measured": ["Measured at an unlisted temperature: a = 5.737 Å and c = 5.619 Å (Bull et al., Journal of Solid State Chemistry 177, 1488, 2004; COD 1532798). The relaxed volume is 5.6% larger. In the measured cell, the relaxed fractional coordinates put every atom within 0.05 Å of its measured place."], "notes_on_the_results": {"notes": ["Relaxed MoN: space group P6_3mc, 16 atoms in the primitive cell, 10.57 Å³ per atom, 8.64 g/cm³", "Neighbours: Mo1 has 6 N (3 at 2.15 and 3 at 2.27 Å) and 8 Mo (2 at 2.86 and 6 at 2.93 Å) [MoN₆ octahedron, angles 80 to 97°]. Mo2 has 6 N at 2.18 to 2.25 Å and 8 Mo at 2.68 to 3.17 Å [MoN₆ octahedron, angles 81 to 105°]. N1 has 6 Mo (3 at 2.20 and 3 at 2.24 Å). N2 has 6 Mo at 2.15 to 2.27 Å.", "Formation energy: −0.295 eV per atom, from bcc Mo (space group Im-3m) and N₂ molecules.", "Magnetism: no moments. No lower state came from starting with parallel spins.", "Band gap (BLYP): none, so it is a metal. The density of states at the Fermi level, averaged over about 0.1 eV, is 0.38 per eV per atom."]}, "run_times": {"this_calculation": ["BLYP single point, 5 runs (16 atoms): from 7 s (4×4×4 k-mesh, spin-polarised) to 14 s (9×9×9 k-mesh) on 4 vCPUs (AMD EPYC), summing to 52 s.", "BLYP relaxation (16 atoms, 7×7×7 k-mesh, 10 steps): 26 s on 4 vCPUs (AMD EPYC).", "BLYP relaxation (16 atoms, 9×9×9 k-mesh, 5 steps): 9 s on 16 vCPUs (AMD EPYC).", "BLYP single point with band energies (16 atoms, 7×7×7 k-mesh, bands at 132 k-points): 9 s on 16 vCPUs (AMD EPYC).", "Together these used 10 vCPU-minutes."]}}